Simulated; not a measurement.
{"formula": "C6H5F3N2OS", "space_group": "Pnma", "property": "spin–orbit splittings at the band edges", "method": {"name": "r²SCAN with spin–orbit coupling", "program": "dft", "known_error": "In our tests on 11 semiconductors with no atom heavier than tellurium, r²SCAN's split-off energies were typically 5% under the measured ones (in Carrier and Wei, arXiv:cond-mat/0403409), while its gaps are usually too narrow, and its spin splittings have had only one test against measurement (Sakano et al., arXiv:1205.3005)."}, "notes": ["The bands, and so the gap, were made self-consistent with spin–orbit coupling, with no atom moved.", "The crystal has an inversion, which with time reversal keeps every level twofold, so no band's spins are split.", "Coordinates of k are in the reciprocal axes of the conventional cell.", "The remaining notes are on the crystal's structure and ground state.", "In a crystal of molecules, the gap in r²SCAN+rVV10 was typically 35 to 45% narrower than by G₀W₀ in our tests."], "values": {"r²SCAN_gap_without_the_coupling_eV": 2.89, "r²SCAN_gap_with_the_coupling_eV": 2.89, "valence_top_at": "near k = (0.04, 0.42, 0)", "conduction_bottom_at": "near k = (0, 0, 0.33)", "valence_spin_splitting_meV": 0, "valence_spin_splitting_coefficient_α_eV_Å": 0, "conduction_spin_splitting_meV": 0, "conduction_spin_splitting_coefficient_α_eV_Å": 0}, "structure": {"cell": {"a": 16.914, "b": 6.659, "c": 6.747}, "sites": [["C", "4c", 0.0026, 0.25, 0.0049], ["C", "4c", 0.0802, 0.25, 0.3117], ["C", "4c", 0.1445, 0.25, -0.0037], ["C", "4c", 0.1511, 0.25, 0.1951], ["C", "4c", 0.215, 0.25, 0.8597], ["C", "4c", 0.4376, 0.25, 0.1682], ["H", "4c", 0.0694, 0.25, 0.7532], ["H", "4c", 0.2073, 0.25, 0.2701], ["H", "4c", 0.3865, 0.25, 0.2649], ["H", "8d", 0.0619, 0.6175, 0.5736], ["O", "4c", 0.0794, 0.25, 0.4938], ["N", "4c", 0.0085, 0.25, 0.2079], ["N", "4c", 0.073, 0.25, 0.9051], ["S", "4c", 0.4182, 0.25, 0.6222], ["F", "4c", 0.2826, 0.25, 0.9616], ["F", "8d", 0.2147, 0.0874, 0.7418]], "relaxed_in": "r²SCAN+rVV10", "starting_structure": "a measured one from the Crystallography Open Database"}, "ground_state": {"method": "r²SCAN+rVV10", "program": "dft", "energy_above_hull_meV_per_atom": 234, "magnetic_order": "none"}, "notes_on_the_results": {"notes": ["Without the coupling, neither edge is a threefold level that lies clear of the other bands, so no split-off energy is given.", "The remaining notes are on the crystal's structure and ground state.", "Its volume ends 8% smaller than in the measured structure from which it began. The calculation leaves out thermal and zero-point expansion."]}, "run_times": {"this_property": ["r²SCAN single point, 2 runs (72 atoms): 19 s (18 k-points) and 24 s (60 k-points) on 16 vCPUs (Intel Xeon).", "r²SCAN single point with band energies, 2 runs (72 atoms, 18 k-points): 22 s (bands at 15 k-points) and 84 s (bands at 37 k-points) on 16 vCPUs (Intel Xeon).", "r²SCAN+SOC single point with band energies (72 atoms, 18 k-points, with a search for the band edges over many further k-points): 46 s on 16 vCPUs (Intel Xeon).", "Together these used 52 vCPU-minutes."]}}